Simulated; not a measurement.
{"formula": "Pd2Cu2Ag2Au", "space_group": "C2/m", "property": "Bader charges", "method": {"name": "r²SCAN, with Bader's analysis of the density", "program": "our DFT code", "known_error": "In our tests on over 100 crystals, our DFT code's and VASP's mean charges of an element differed by 0.01 e in the median, and by about 0.3 e at most, in perchlorates, where our DFT code's match a calculation with all the electrons."}, "notes": ["A Bader charge is not an oxidation state: in a salt it's usually smaller, and in an alloy it also counts how the atoms share the space.", "Our own script averages the atoms' charges, and gives any maximum of the density on a bond between two like atoms of a non-metal or metalloid to those atoms.", "Electrons between the atoms, as in an electride, count as an atom's unless the density has a maximum there.", "The values leave out spin–orbit coupling."], "structure": {"cell": {"a": 8.619, "b": 3.964, "c": 6.255, "beta": 100.22}, "sites": [["Pd", "4i", 0.1441, 0, 0.4284], ["Cu", "4i", 0.2866, 0, 0.8504], ["Ag", "4i", 0.4221, 0, 0.2775], ["Au", "2a", 0, 0, 0]], "relaxed_in": "r²SCAN", "starting_structure": "a calculated one from the Alexandria database"}, "values": {"mean_charges_e": {"Pd": -0.16, "Cu": 0.27, "Ag": 0.08, "Au": -0.38}, "mean_basin_volumes_Å3": {"Pd": 15.9, "Cu": 11.9, "Ag": 15.4, "Au": 18.7}}, "ground_state": {"method": "r²SCAN", "program": "our DFT code", "energy_above_hull_meV_per_atom": 70, "magnetic_order": "none"}, "run_times": {"this_property": ["Our DFT code, r²SCAN single point with Bader charges (7 atoms, 864 k-points): 16 s on 16 vCPUs (AMD EPYC)."]}}